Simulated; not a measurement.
{"formula": "TiPS", "space_group": "Immm", "property": "plasma frequency and Fermi velocity", "method": {"name": "r²SCAN", "program": "The DFT code and BoltzTraP2 26.3.1", "known_error": "In our tests on 28 metals, its plasma frequencies missed the measured ones by 13% in the median and were mostly too high, most of all in the magnets Fe and FeSn, at 1.7 and 2.6 times the measured."}, "notes": ["BoltzTraP2 interpolated the bands from 6988 irreducible k-points. The sums over the Fermi surface are at 300 K, without spin–orbit coupling. The plasma frequency is Drude's, unscreened. All electrons are taken to have one mean free path λ, which isn't calculated. Correlations that make electrons heavier are left out."], "caution": "Some of these results are doubtful; see the notes after them.", "values": {"plasma_frequency_eV": 1.43, "rms_fermi_velocity_1e5_m_per_s": 3.21, "resistivity_times_mean_free_path_1e-16_ohm_m2": 87.0, "lowest_plasma_frequency_eV": 0.63, "highest_plasma_frequency_eV": 2.18, "resistivity_times_mean_free_path_along_best_axis_1e-16_ohm_m2": 40.9, "resistivity_times_mean_free_path_along_worst_axis_1e-16_ohm_m2": 286}, "structure": {"cell": {"a": 3.348, "b": 4.731, "c": 11.707}, "sites": [["Ti", "4i", 0, 0, 0.3681], ["P", "4g", 0, 0.2356, 0], ["S", "4j", 0.5, 0, 0.2125]], "relaxed_in": "r²SCAN", "starting_structure": "a calculated one from the Alexandria database"}, "ground_state": {"method": "r²SCAN", "program": "dft", "energy_above_hull_meV_per_atom": 21, "magnetic_order": "none"}, "notes_on_the_results": {"notes": ["The plasma frequency is 2.18 eV along a, 1.01 along c and 0.63 along b, with a root mean square of 1.43. On their own k-mesh, these sums have 0.12 states per eV and atom at the Fermi level.", "The resistivity times λ is 40.9 × 10⁻¹⁶ Ω m² along a, 154 along c and 286 along b, with a harmonic mean of 87.0.", "In this method it has few carriers, whose number rests on a slight overlap of the bands, so these figures are only rough.", "The remaining notes are on the crystal's structure and ground state.", "The ground state's bands, in r²SCAN, touch or overlap only slightly, and that functional can close a real gap."]}, "run_times": {"this_property": ["r²SCAN single point with band energies, 5 runs (6 atoms, 480 k-points): from 10 s (bands at 149 k-points) to 16 s (bands at 320 k-points) on 4 vCPUs (AMD EPYC), summing to 71 s.", "r²SCAN single point with band energies, 6 runs (6 atoms, 480 k-points): from 6 s (bands at 408 k-points) to 17 s (bands at 2,800 k-points) on 16 vCPUs (AMD EPYC), summing to 68 s.", "BoltzTraP2, band interpolation and Boltzmann transport, 4 runs (6 atoms, 5 bands): from 2 s (149 irreducible k-points) to 46 s (2,800 irreducible k-points) on 4 vCPUs (AMD EPYC), summing to 57 s.", "BoltzTraP2, band interpolation and Boltzmann transport (6 atoms, 5 bands, 6,988 irreducible k-points): 2.2 min on 32 vCPUs (Intel Xeon).", "Together these used 98 vCPU-minutes."]}}